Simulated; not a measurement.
{"property": "capture of carriers at a defect's level", "host": "α-quartz SiO₂", "formula": "SiO2", "space_group": "P3_221", "defect": "B on a site of Si next to an interstitial F", "symbol": "B_Si–F_i", "level": "(-1/-2)", "method": "Every value is calculated by DFT, and not measured, in our plane-wave PAW DFT code. Each is under its method's name: the screened hybrid HSE06; DD-r²SCAN, which is r²SCAN with a share of 1/ε∞ = 0.417 of unscreened exact exchange; the middle-range hybrid HISS; or plain r²SCAN, whose gap is too narrow. The cell has 144 sites, on r²SCAN's lattice, with one mean-value k-point and smooth cutoffs centred on 510 eV (HSE06 and HISS) and 570 eV (DD-r²SCAN and r²SCAN). Each charge's start came from a search of many sites, shapes and spins in r²SCAN and HSE06, on an earlier build. HSE06 relaxed those starts. To find two states that a downhill path joins, one charge's structure is then given the other charge and relaxed. Each method relaxed both states at those spins, and followed each along the line through the minima, with closed shells kept unpolarised. Lower electronic states were searched for at both minima's structures, and not at the other points. The points take a looser SCF tolerance than the default, which moved a test's energy by under 0.2 meV. Where the carrier leaves its orbital on the defect, the difference of the two curves is extended as a straight line. Levels have Kumagai and Oba's correction (Phys. Rev. B 89, 195205), and count from that method's own band edges. The ions beyond the cell are added, as a second vibration that a point charge displaces, to the relaxation energies, Huang–Rhys factors, light, barriers and cross-sections. Cross-sections follow Alkauskas, Yan and Van de Walle (Phys. Rev. B 90, 075202), on each method's anharmonic curves. All take HSE06's electron–phonon coupling with the bands within 26 meV of the edge, uncorrected for the cell's charge, and a point charge's Sommerfeld factor at HSE06's harmonic mean mass. That analysis is by our own code. There is no spin–orbit coupling, dispersion term, vibrational entropy or narrowing of the gap by vibrations.", "lab_check": {"result": "This kind missed most of the marks that were set before it was compared with measurements. Only its levels passed. The figures are HSE06's, mostly for Si, Ge and GaN, and no gate oxide or silicon nitride was checked.", "levels": "Passed in HSE06 and DD-r²SCAN, and missed in the other two. 55 of 57 were found, and missed by 0.13 eV on average (10% of the gap), and by up to 0.67. DD-r²SCAN's missed by 0.13, HISS's by 0.18 and r²SCAN's by 0.28. Differences within a host missed by 0.14 eV, which is 90% of their mean size, though those over 0.2 eV had the right sign in 93% of pairs. The only three in oxides (Ga₂O₃ and ZnO) were all about 0.4 eV too shallow (34 to 71% of their depth). HSE06's gaps of GaN and AlN are 8% too narrow, and the other hybrids' 5 to 16% too wide. Oxides' gaps may be further off.", "relaxation_energies": "Missed. 20 were too large by 0.17 eV on average (53% of the measured mean), as an offset and not a factor, and the other hybrids' were larger still. In GaN about 0.07 eV of that comes from how the measured ones are defined. Changes within a host were good to 28%, and those over 0.1 eV had the right sign in 96% of pairs. Ten phonon energies were 37% too low, largely as they leave out the ions beyond the cell.", "light": "Missed. All 16 energies were too low, by 0.45 eV on average (17%; DD-r²SCAN's missed by 12% and HISS's by 11%) and by up to 1.3 in ZnO, though changes over 0.2 eV within a host all had the right sign. Ten widths in GaN were within 11% on average, but their order was unreliable.", "cross_sections": "Missed badly. 30 of 44 got a value. The 16 that release under three times their relaxation energy were off by a median factor of 10, and by up to 10⁵. The other 14 were off by a median factor of about 6,000, and by up to 10¹⁰ or more, nearly all too low, as were all 7 at attractive centres.", "barriers": "Missed. The cross-sections' own had a value for only 11, which missed by 0.02 eV on average, or as much as their size. Of the 16 classical barriers on the curves, 8 were under 0.1 eV, and the rest were 0.12 to 2.3 eV. So a high barrier or a small cross-section here doesn't show that the real capture is slow."}, "known_error": "A random sample, of 69 levels of 25 defects, was repeated in HSE06 in a cell about twice as large, at one k-point. In gaps over 2 eV the levels moved by 0.3% of the gap on average, the relaxation energies by 1.5% of their mean and the barriers by 5% of theirs. In narrower gaps those were 1.3%, 7% and 27%, the last mostly in a few cases. Cross-sections typically moved under twofold, but at worst by over 10⁵ (in Ge). By the later, fuller set of those repeats, about one in nine distances between the minima, and one in seven Huang–Rhys factors, moved by 10% or more. Searching 26 crossings in all coordinates changed their barriers by about 20% of their mean, and lowered 5 by over 0.1 eV. In a small cell, VASP's HSE06 repeated 172 sums of the two relaxation energies to 0.3% of their mean in the wider gaps, and to 0.5% in the narrower. In one more it ended in another electronic state, and was 55% higher. A barrier that rests on an extended curve is rough. Searching 61 defects again, with three times the random moves, found a lower state at 7 of their 183 stable charges (4%).", "definitions": "Q is the mass-weighted distance along the straight line from the higher charge's minimum (x = 0) to the lower's (x = 1). A charge's relaxation energy is its energy at the other's structure above its own minimum. Its phonon energy is from the cell's curvature along Q about that minimum, and its Huang–Rhys factor counts the phonons in its relaxation. A barrier on the curves is the least classical energy at which the two states meet, with the carrier at its band's edge. Tunnelling or a crossing off the line can make a real activation energy far lower, and a repulsive centre's field adds to it. Marcus's is (released − λ)²/4λ, for the mean relaxation energy λ, where the two are within twofold. A capture is inverted if it releases more than the final charge's relaxation energy. Light's energies are vertical ones, between the level and that band's edge. They're given where they lie in the gap and both charges keep the carrier on the defect, and don't show that it glows. A width is at half height, for a Gaussian. It takes one vibration along the line for all those in the cell, and so is narrower than they would give wherever soft and stiff ones both take part. A cross-section is for direct capture by many phonons alone, into one final structure, and is the coefficient over √(3kT/m), with the density-of-states mass. It leaves out capture through excited or hydrogen-like states, other vibrations, Auger capture and light, so a real one can be far larger. The carrier is taken to be in its band, though many oxides trap holes by themselves. A host's atom between the sites, with an empty site beside it, has sometimes just swung aside by about 1 Å, with its bonds whole. A small v is a vacancy.", "notes_with_values_in_HSE06_unless_they_name_another_method": ["Some of these results are doubtful; see the notes after them."], "band_gap_eV": {"HSE06": 7.82, "DD-r²SCAN": 10.58, "HISS": 8.97, "r²SCAN": 6.61}, "level_above_valence_band_eV": {"HSE06": 4.06, "DD-r²SCAN": 6.1, "HISS": 4.67, "r²SCAN": 3.31}, "distance_between_the_minima_u½Å": {"HSE06": 4.61, "DD-r²SCAN": 9.35, "HISS": 4.62, "r²SCAN": 4.61}, "longest_move_of_an_atom_Å": {"HSE06": 0.5, "DD-r²SCAN": 1.11, "HISS": 0.5, "r²SCAN": 0.5}, "part_of_each_relaxation_energy_from_ions_beyond_the_cell_eV": 0.33, "states": [{"charge": -1, "net_spin_μB": 1, "structure_in_HSE06": "One B lies 0.70 Å from a 4-fold site of Si, with 3 O at 1.36 to 1.38 Å. One F lies 0.97 Å from a 2-fold site of O, with 1 Si at 1.64 Å.", "relaxation_energy_eV": {"HSE06": 2.29, "DD-r²SCAN": 2.97, "HISS": 2.53, "r²SCAN": 1.88}, "phonon_energy_meV": {"HSE06": 57, "DD-r²SCAN": 28, "HISS": 57, "r²SCAN": 55}, "Huang_Rhys_factor": {"HSE06": 37.0, "DD-r²SCAN": 97.0, "HISS": 41.0, "r²SCAN": 31.0}}, {"charge": -2, "net_spin_μB": 0, "structure_in_HSE06": "One O lies between the sites, with 2 Si at 1.61 to 1.77 Å. One B lies 0.33 Å from a 4-fold site of Si, with 1 F at 1.42 Å and 3 O at 1.45 to 1.46 Å. One F lies 0.86 Å from a 2-fold site of O, with 1 B at 1.42 Å, 6 O at 2.26 to 2.77 Å and 1 Si at 2.39 Å. Of the host's other atoms, these have drawn together: Si–Si from 3.06 to 2.49 Å.", "relaxation_energy_eV": {"HSE06": 2.51, "DD-r²SCAN": 2.95, "HISS": 2.64, "r²SCAN": 2.38}, "phonon_energy_meV": {"HSE06": 65, "DD-r²SCAN": 63, "HISS": 65, "r²SCAN": 63}, "Huang_Rhys_factor": {"HSE06": 36.0, "DD-r²SCAN": 44.0, "HISS": 38.0, "r²SCAN": 35.0}}], "electron_capture": {"reaction": "B_Si–F_i(-1) + e⁻ → B_Si–F_i(-2)", "centre": "repulsive", "energy_released_eV": {"HSE06": 3.76, "DD-r²SCAN": 4.48, "HISS": 4.31, "r²SCAN": 3.3}, "barrier_on_the_curves_eV": {"DD-r²SCAN": "not found, as the level stops moving"}, "Marcus's_barrier_eV": {"HSE06": 0.19, "DD-r²SCAN": 0.19, "HISS": 0.29, "r²SCAN": 0.16}, "emitted_light_eV": {"HSE06": 1.25, "DD-r²SCAN": 1.53, "HISS": 1.67, "r²SCAN": 0.92}, "its_width_at_0_K_eV": {"HSE06": 0.63, "HISS": 0.65, "r²SCAN": 0.62}, "absorbed_light_that_frees_the_carrier_eV": {"HSE06": 6.05, "DD-r²SCAN": 7.44, "HISS": 6.84, "r²SCAN": 5.18}, "doubts_on_the_cross_section": "In HSE06 and r²SCAN the curves cross close to the minimum at which the coupling was taken, where a coupling that is linear in the move vanishes, so the cross-section may be off tenfold or more, mostly by being too small. A point charge overstates the repulsion of so heavy or weakly screened a carrier.", "direct_multiphonon_cross_section_at_300_K_cm²": {"HSE06": "under 1e-24", "HISS": "under 1e-24", "r²SCAN": 6.5e-24}, "in_HSE06": {"coupling_eV_per_u½Å": 0.0084, "coupling_taken_at": "B_Si–F_i(-1)", "Sommerfeld_factor_at_300_K": 3.5e-05}}, "hole_capture": {"reaction": "B_Si–F_i(-2) + h⁺ → B_Si–F_i(-1)", "centre": "attractive", "energy_released_eV": {"HSE06": 4.06, "DD-r²SCAN": 6.1, "HISS": 4.67, "r²SCAN": 3.31}, "barrier_rests_on_an_extended_curve_in": "HISS", "barrier_on_the_curves_eV": {"HSE06": "not found, as the level stops moving", "DD-r²SCAN": "not found, as too few points count", "r²SCAN": "not found, as the level stops moving"}, "Marcus's_barrier_eV": {"HSE06": 0.29, "DD-r²SCAN": 0.84, "HISS": 0.42, "r²SCAN": 0.16}, "emitted_light_eV": {"HSE06": 1.77, "DD-r²SCAN": 3.14, "HISS": 2.13, "r²SCAN": 1.42}, "its_width_at_0_K_eV": {"DD-r²SCAN": 0.57, "HISS": 0.61}, "absorbed_light_that_frees_the_carrier_eV": {"HSE06": 6.57, "DD-r²SCAN": 9.05, "HISS": 7.3, "r²SCAN": 5.68}, "doubts_on_the_cross_section": "An attractive centre often captures much faster through its hydrogen-like states.", "direct_multiphonon_cross_section_at_300_K_cm²": {"HISS": 1.4e-19}, "in_HSE06": {"coupling_eV_per_u½Å": 0.039, "coupling_taken_at": "B_Si–F_i(-1)", "Sommerfeld_factor_at_300_K": 130.0}}, "agreement_between_methods": {"the_level_lies": {"in the gap's upper half": "HSE06, DD-r²SCAN, HISS and r²SCAN"}, "the_electron's_capture_is": {"inverted": "HSE06, DD-r²SCAN, HISS and r²SCAN"}, "the_hole's_capture_is": {"inverted": "HSE06, DD-r²SCAN, HISS and r²SCAN"}, "range_of_λ_among_the_hybrids_as_percent_of_its_mean": 21}, "atoms_in_HSE06": {"orbital_that_takes_the_carrier": "By Löwdin's projections at x = 0.4 and one k-point, which can make like atoms differ, it has 53% on O1 (mostly p) and 42% on O5 (mostly p), and 0% on the half of the atoms that is furthest from the defect.", "bonds_and_near_distances_that_change_most_Å_from_-1_to_-2": ["B1–F1 2.302 → 1.416", "Si1–F1 1.638 → 2.386", "Si1–Si2 2.875 → 2.488", "O1–O5 2.00 → 2.28", "Si1–O5 1.814 → 1.656", "O1–Si2 1.874 → 1.767", "O2–B1 1.361 → 1.453"], "columns": "atom | place at x = 0, in Å from the defect's middle | move to x = 1, in Å | moments at x = 0 and 1, in μB | Bader charges likewise", "nearest_atoms": ["B1 | 0.95 1.36 0.72 | -0.26 -0.16 -0.30 | 0.00 0.00 | 2.46 2.48", "F1 | -0.15 0.27 -0.99 | 0.07 0.22 0.45 | 0.00 0.00 | -0.88 -0.87", "O1 | -0.80 -1.63 0.27 | -0.11 -0.03 0.00 | 0.51 0.00 | -1.22 -1.64", "O2 | 1.31 0.37 1.58 | -0.11 0.01 -0.08 | 0.00 0.00 | -1.66 -1.65", "O3 | 1.79 1.69 -0.31 | 0.01 0.04 -0.04 | 0.00 0.00 | -1.65 -1.65", "O4 | -0.14 2.14 1.02 | -0.06 0.09 -0.08 | 0.00 0.00 | -1.66 -1.65", "Si1 | -0.53 -1.28 -1.34 | -0.12 -0.41 0.03 | 0.01 0.00 | 3.35 3.31", "Si2 | -1.88 -3.16 0.37 | 0.05 0.00 -0.06 | 0.01 0.00 | 3.34 3.33", "O5 | -1.22 -2.95 -1.16 | -0.11 -0.25 -0.18 | 0.43 0.00 | -1.30 -1.66"]}, "curves_in_HSE06": {"columns": "x | Q in u½Å | the cell's energy in eV above its own minimum, of B_Si–F_i(-1) | of B_Si–F_i(-2). Brackets mark a point that the curve leaves out, as one charge's electrons are changing their state there or before it, and a dash one that wasn't obtained.", "points": ["-0.43 | -1.97 | 2.658 | 6.613", "-0.34 | -1.56 | 1.446 | 5.036", "-0.24 | -1.10 | 0.627 | 3.810", "-0.17 | -0.77 | 0.277 | 3.162", "0.00 | 0.00 | 0.000 | 2.178", "0.20 | 0.92 | 0.235 | 1.550", "0.40 | 1.84 | 0.696 | 1.135", "0.60 | 2.77 | 1.145 | 0.714", "0.80 | 3.69 | 1.524 | 0.260", "1.00 | 4.61 | (1.960) | 0.000", "1.16 | 5.37 | (2.564) | 0.352", "1.21 | 5.57 | – | 0.617", "1.29 | 5.95 | – | 1.449", "1.36 | 6.29 | – | 2.670"]}, "host_crystal": {"primitive_cell_Å": ["4.9192 0.0000 0.0000", "-2.4596 4.2602 0.0000", "0.0000 0.0000 5.4160"], "supercell_matrix": [[-2, 1, 0], [-2, -3, 0], [2, 1, 2]], "nearest_image_Å": 13, "means_over_directions_in_r²SCAN": {"optical_permittivity": 2.4, "static_permittivity": 4.5, "mean_longitudinal_optical_phonon_meV": 124}, "masses_of_one_band_and_valley_in_HSE06": {"electron": {"density_of_states": 0.49, "harmonic_mean": 0.49}, "hole": {"density_of_states": 4.2, "harmonic_mean": 3.0}}}, "notes_on_the_results": {"notes_with_values_in_HSE06_unless_they_name_another_method": ["This B_Si–F_i(-1) lies 0.10 eV above the lowest that was found at that charge, and so is metastable. The level between the two charges' lowest states is at 4.17 eV from the valence band's edge.", "In the search for starts this pair at -2 lay above its separated parts at every Fermi level, so there it isn't bound, and would last only while they can't move.", "In HSE06 and r²SCAN the level stops moving along the line before it reaches the valence band. An excited state, which an extended curve may follow, or other motions could still take it there, so this doesn't show that holes are captured slowly.", "In HSE06 and r²SCAN the carrier changes its orbital on the defect between the minima. The curves keep to one orbital, so barriers beyond that change are less sure.", "In DD-r²SCAN an atom ended over 0.25 Å from its start, so the values are for another structure than HSE06's.", "In DD-r²SCAN the level stops moving along the line before it reaches the conduction band. An excited state, which an extended curve may follow, or other motions could still take it there, so this doesn't show that electrons are captured slowly.", "In DD-r²SCAN an atom moves by over 0.6 Å, so one straight vibration describes the change only roughly.", "A level that involves a strongly relaxed state can depend on the cell. "]}, "run_times": ["HSE06 relaxation and search for lower electronic states in our DFT code, 4 runs (145 atoms): 18 to 31 s each on one H100.", "HSE06 in our DFT code: both charges' relaxations, the points of both curves, and the searches for lower electronic states (145 atoms): 137 s on one H100.", "HSE06 relaxation of the perfect supercell, and band edges in the primitive cell, in our DFT code (144 atoms): 15 s on one H200.", "HSE06 electron–phonon couplings with the band edges in our DFT code (145 atoms): 138 s on one H100.", "DD-r²SCAN in our DFT code: both charges' relaxations, the points of both curves, and the searches for lower electronic states (145 atoms): 359 s on one H100.", "DD-r²SCAN relaxation of the perfect supercell, and band edges in the primitive cell, in our DFT code (144 atoms): 16 s on one H200.", "HISS in our DFT code: both charges' relaxations, the points of both curves, and the searches for lower electronic states (145 atoms): 202 s on one H100.", "HISS relaxation of the perfect supercell, and band edges in the primitive cell, in our DFT code (144 atoms): 24 s on one H200.", "r²SCAN in our DFT code: both charges' relaxations, the points of both curves, and the searches for lower electronic states (145 atoms): 626 s on 32 vCPUs (Intel Xeon 6975P-C).", "r²SCAN relaxation of the perfect supercell, and band edges in the primitive cell, in our DFT code (144 atoms): 10 s on 32 vCPUs (AMD EPYC)."]}